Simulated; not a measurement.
{"formula": "Ba3InS4Cl", "space_group": "I4/mcm", "property": "effective masses", "method": {"name": "r²SCAN+rVV10 without spin–orbit coupling or phonons, as the bare bands' conductivity masses, averaged over each edge's carriers at 300 K", "program": "The DFT code and BoltzTraP2 26.3.1", "known_error": "In our tests against HSE06 with spin–orbit coupling, r²SCAN's mean masses were 8% off for the electrons of 12 semiconductors and 13% off for the holes of nine, which were mostly too light."}, "notes": ["A carrier's mass is the harmonic mean over directions.", "The distance to the next band is the least at one k-point, among the states within 0.1 eV of the edge.", "Spin–orbit coupling on its heavy atoms can change the masses markedly.", "Coordinates of k are in the reciprocal axes of the conventional cell.", "The remaining notes are on the crystal's structure and ground state.", "The gap in r²SCAN+rVV10 is typically 20 to 30% too narrow, by our tests."], "values": {"electron_mass_mₑ": 0.53, "electron_masses_by_direction_mₑ": {"in the ab plane": 0.52, "along c": 0.53}, "electron_density_of_states_mass_mₑ": 0.51, "effective_density_of_conduction_states_at_300_K_per_cm3": 9.2e+18, "conduction_bottom_at": "zone-boundary point k = (0, 0, 1)", "distance_to_the_next_conduction_band_eV": 0.36, "hole_mass_mₑ": 1.2, "hole_masses_by_direction_mₑ": {"in the ab plane": 2.1, "along c": 0.65}, "hole_density_of_states_mass_mₑ": 1.2, "effective_density_of_valence_states_at_300_K_per_cm3": 3.4e+19, "valence_top_at": "Γ", "distance_to_the_next_valence_band_eV": 0.05}, "structure": {"cell": {"a": 8.335, "c": 14.435}, "sites": [["Ba", "4a", 0, 0, 0.25], ["Ba", "8h", 0.1533, 0.6533, 0], ["In", "4b", 0, 0.5, 0.25], ["S", "16l", 0.1597, 0.6597, 0.3574], ["Cl", "4c", 0, 0, 0]], "relaxed_in": "r²SCAN+rVV10", "starting_structure": "a measured one from the Crystallography Open Database"}, "ground_state": {"method": "r²SCAN+rVV10", "program": "dft", "energy_above_hull_meV_per_atom": 0, "magnetic_order": "none"}, "run_times": {"this_property": ["r²SCAN+rVV10 single point with band energies, 6 runs (18 atoms, 16 k-points): from 8 s (bands at 18 k-points) to 42 s (bands at 320 k-points) on 16 vCPUs (AMD EPYC), summing to 2.6 min.", "BoltzTraP2, band interpolation and Boltzmann transport (18 atoms, 6 bands, 333 irreducible k-points): 7 s on 4 vCPUs (AMD EPYC).", "Together these used 43 vCPU-minutes."]}}